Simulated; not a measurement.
{"formula": "PaTcH5", "space_group": "Immm", "property": "optical response and colour of a metal", "method": {"name": "r²SCAN", "program": "dft", "known_error": "In our tests on 21 metals, its reflectance near 633 nm missed the measured one by 4 percentage points in the median, but by 19 to 28 in copper, TiN and AuAl₂, and in an earlier test by 38 in VN."}, "notes": ["The spectrum is that of independent particles, without local fields or spin–orbit coupling. The free electrons' damping isn't calculated, but taken as 0.1 eV. The transitions between bands are smeared by 0.1 eV, and their lifetimes, which would smooth peaks and dips, are left out.", "A reflectance is a flat surface's at normal incidence, and the colour is that of its mirror reflection in daylight. They and ε are means over polarisations. The film is free-standing and has that mean ε, and the sunlight is AM1.5G. The sphere is far smaller than the wavelength, and a value for a range is a mean over photon energy. The dip is the lowest clear local minimum from 390 to 750 nm, and its place is only rough.", "These are the figures of the magnetic order that is given, and can change much with that order. The plasma energy and colour can be far off if the moments are false. Correlation, which makes the electrons of a narrow f band heavier, is left out, so the real plasma energies are probably lower. r²SCAN misplaces the f levels of Pa, so the transitions from or to them are unreliable.", "The lowest plasmon is taken as the first energy at which ε₁ rises through zero with an ε₂ under 2, or under 5 if that zero is sharp. The strongest peak of energy loss can lie far higher. Over 8 eV ε₁ often grazes zero, so the plasmon can be many eV wide, and another zero could have counted. Its energy hasn't been tested against measurement.", "The remaining notes are on the crystal's structure and ground state.", "Few compounds of Pa have been made, so a missing competing phase is likelier than usual.", "A partly filled 5f shell has several states in r²SCAN, and a calculation can end in one that is up to 0.1 eV per atom above the lowest, with another gap and another ranking of the magnetic orders. In our tests, r²SCAN's volumes for metals with moments on uranium, plutonium or americium ran from 6% too small to 15% too large.", "The ground state's moments on protactinium are the spins alone, without the orbital moments that spin–orbit coupling brings. The real moments on protactinium, and their order, may be quite different, and in many such metals they vanish.", "DFT can miss strong correlation in the 5f bands of protactinium, so the real states at the Fermi level may be quite different."], "caution": "The crystal's structure or ground state is in some doubt; see the notes after the results.", "structure": {"cell": {"a": 3.873, "b": 4.62, "c": 6.577}, "sites": [["Pa", "2a", 0, 0, 0], ["Tc", "2c", 0.5, 0.5, 0], ["H", "2d", 0.5, 0, 0.5], ["H", "8l", 0, 0.2803, 0.325]], "relaxed_in": "r²SCAN", "starting_structure": "a calculated one from the Alexandria database"}, "values": {"unscreened_plasma_energy_of_free_electrons_eV": 1.93, "least_unscreened_plasma_energy_over_polarisations_eV": 0.86, "polarisation_of_plasmon_and_onset": "along a", "lowest_plasmon_eV": 16.46, "interband_onset_eV": null, "reflectance_percent": {"450 nm": 48, "550 nm": 45, "633 nm": 48, "650 nm": 47}, "permittivity_at_633_nm": {"ε1": 14, "ε2": 16}, "dip_in_reflectance": {"wavelength_nm": 510, "reflectance_percent": 43}, "interband_ε2": {"0.5 eV": 20, "0.75 eV": 22, "1 eV": 17, "1.25 eV": 12, "1.5 eV": 10, "2 eV": 16, "3 eV": 16, "5 eV": 7.0}, "colour_CIELAB": {"L*": 73, "a*": 4, "b*": -2, "C*": 5}, "sunlight_absorbed_by_an_opaque_piece_percent": 55, "daylight_through_a_10_nm_film_percent": 26, "width_of_hyperbolic_range_eV": 0.0, "absorption_of_a_small_sphere_in_water_um2_per_um3": {"400 to 700 nm": 12, "700 to 1350 nm": 4.2}, "mean_interband_ε2_from_800_to_2500_nm": 16}, "ground_state": {"method": "r²SCAN", "program": "dft", "energy_above_hull_meV_per_atom": 3, "magnetic_order": "antiferromagnetic"}, "notes_on_the_results": {"notes": ["The free electrons' plasma energy is 1.93 eV (2.7 along a, 1.7 along b and 0.9 along c). The plasmon is given for light polarised along a, where the crystal conducts best. That polarisation's ε₁ first rises through zero at 0.38 eV, but with an ε₂ of 51 that is too damped to count as a plasmon. The lowest zero that is sharp, or has little loss, is the plasmon at 16.46 eV.", "Up to 8 eV, the mean ε₂ of the transitions between bands has local peaks of 23 at 0.8 eV, 19 at 2.8 eV, 8.9 at 4.2 eV and 8.5 at 6.2 eV. For light polarised along a, the ε₂ of the transitions between bands is already over 1 at 0.3 eV, the lowest energy that is looked at, so no onset is given. A clear window, in which it stays under 1 just above the plasmon, is looked for only where the plasmon lies under 5 eV.", "Between 0.5 and 5 eV, a small sphere of it in water absorbs with its most prominent peak at 3.42 eV, where its cross-section for each volume is 35 μm² per μm³ and ε is −0.52 + 8.1i for the polarisation that absorbs most. By 5 eV that cross-section has risen further, to 45. The sphere's plasmon needs ε₁ near −3.5 and a small ε₂.", "From 7.05 eV to 7.78 eV, ε₁ is negative for one polarisation and positive for another, and that is the widest of several such stretches. But to count as hyperbolic it has to be larger in size than ε₂ in both, and no such range is 0.05 eV wide. Within that stretch it comes nearest at 7.44 eV, where ε is 1.7 + 7.8i along a, −1.5 + 6.8i along b and 1.5 + 7.7i along c.", "The remaining notes are on the crystal's structure and ground state.", "Only some starts reach its moments, and DFT often gives such a metal moments that the real one lacks, so this one's may not be real.", "Spin–orbit coupling takes the ground state's density of states at the Fermi level from 0.19 to 0.24 per eV per atom."]}, "run_times": {"this_property": ["r²SCAN single point with independent-particle optics (14 atoms, 768 k-points, 77 empty bands, k·p interpolation between the k-points, spin-polarised): 96 min on 16 vCPUs (Intel Xeon)."]}}